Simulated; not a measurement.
{"formula": "NbMoCo6", "space_group": "Pmm2", "property": "electric field gradients and quadrupole couplings", "method": {"name": "r²SCAN", "program": "dft", "known_error": "In our tests on 74 crystals, none a known magnet or with a U, 83 quadrupole couplings lay typically 10% from the measured ones, but small ones can be far off, and in four salts with nearly degenerate d orbitals Fe's Mössbauer splittings were mostly 1.6 to 3 times too large."}, "notes": ["The gradients are for atoms at rest. Vzz is the tensor's principal value of largest size. A coupling is the size of eQVzz/h, for the isotope's tabulated quadrupole moment Q (Stone, IAEA, INDC(NDS)-0833, 2021). A site's number counts its element's sites in the structure's order.", "The gradients are those of the magnetic state, whose order, uneven filling of the orbitals or slight distortion can give a site a gradient or an asymmetry that the structure's symmetry forbids. Where it makes a site's atoms differ, the largest is given. An NQR line leaves out the hyperfine field of that order, which would split it.", "The remaining notes are on the crystal's structure and ground state.", "r²SCAN puts the magnetic metals Cr, Fe and Co too low in energy beside many of their compounds, so one that has been made can seem unstable, most of all where that element is among its competing phases.", "r²SCAN can give a metal moments that are too large, or that the real one lacks, and can choose the wrong order."], "caution": "Some of these results are doubtful; see the notes after them.", "values": {"sites": {"Nb": {"Vzz_1e21_V_per_m2": -1.5, "asymmetry": 0.58, "Vzz_axis": "along a", "isotope": "93Nb", "quadrupole_coupling_size_MHz": 11.6, "highest_NQR_line_MHz": 1.89}, "Mo": {"Vzz_1e21_V_per_m2": 1.2, "asymmetry": 0.75, "isotope": "95Mo", "quadrupole_coupling_size_MHz": 0.638, "highest_NQR_line_MHz": 0.176}, "Co1": {"Vzz_1e21_V_per_m2": -3.16, "asymmetry": 0.85, "isotope": "59Co", "quadrupole_coupling_size_MHz": 32.1, "highest_NQR_line_MHz": 6.34}, "Co2": {"Vzz_1e21_V_per_m2": -2.6, "asymmetry": 0.71, "isotope": "59Co", "quadrupole_coupling_size_MHz": 26.4, "highest_NQR_line_MHz": 5.36}, "Co3": {"Vzz_1e21_V_per_m2": -1.07, "asymmetry": 0.73, "isotope": "59Co", "quadrupole_coupling_size_MHz": 10.8, "highest_NQR_line_MHz": 2.19}, "Co4": {"Vzz_1e21_V_per_m2": 1.82, "asymmetry": 0.0, "isotope": "59Co", "quadrupole_coupling_size_MHz": 18.5, "highest_NQR_line_MHz": 3.95}}}, "structure": {"cell": {"a": 4.176, "b": 5.06, "c": 4.598}, "sites": [["Nb", "1a", 0, 0, 0], ["Mo", "1d", 0.5, 0.5, 0.2557], ["Co", "1b", 0, 0.5, 0.947], ["Co", "1c", 0.5, 0, 0.321], ["Co", "2g", 0, 0.2644, 0.4782], ["Co", "2h", 0.5, 0.2452, 0.7787]], "relaxed_in": "r²SCAN", "starting_structure": "a calculated one from the Open Quantum Materials Database"}, "ground_state": {"method": "r²SCAN", "program": "dft", "energy_above_hull_meV_per_atom": 84, "magnetic_order": "antiferromagnetic"}, "notes_on_the_results": {"notes": ["By Löwdin's projections, Nb's d orbitals hold 4.57 electrons, and dxy + dx²−y² − (dxz + dyz)/2 − dz² is +0.01, with z along the axis of Vzz. These counts move charge from anions to cations, so they compare only between sites with like neighbours, and to about 0.03 electron. A positive imbalance makes Vzz more positive, but uneven p orbitals, which aren't counted, often outweigh it.", "At Mo, Co1, Co2, Co3 and Co4, a coarser mesh of k-points may change the gradient by up to a quarter, or by 0.04 × 10²¹ V/m² where it is small.", "Where the asymmetry is near 1, Vzz's sign and axis say little."]}, "run_times": {"this_property": ["r²SCAN single point with electric field gradients, 2 runs (16 atoms, spin-polarised): 60 s (448 k-points) and 1.9 min (990 k-points) on 16 vCPUs (AMD EPYC).", "r²SCAN single point (16 atoms, 448 k-points, spin-polarised): 66 s on 16 vCPUs (AMD EPYC).", "Together these used 63 vCPU-minutes."]}}